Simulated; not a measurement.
{"formula": "Ni3Ge", "space_group": "Pm-3m", "property": "dilute substitutional solute", "of": {"solute": "As"}, "method": {"name": "r²SCAN supercell, relaxed in a fixed cell and corrected for its strain", "program": "dft", "known_error": "In pure non-magnetic metals, plain r²SCAN missed 22 measured heats of solution by 0.13 eV on average and up to 0.5, 32 changes of volume by 0.6 Å³ and up to 3.8, with transition metals' the worst, and 18 bindings with a vacancy by 0.07 eV and up to 0.2, and all three heats at saturation were 0.3 to 0.7 eV too high; no compound was checked."}, "notes": ["One atom of As took the place of one of Ge or Ni in a supercell of 64 atoms that repeats every 10.0 Å, and the atoms were relaxed in the fixed cell. Each of two unlike sites was calculated.", "No site between the atoms was calculated. Each relaxation kept its starting symmetry, so a lower form with less would have been missed. Zero-point motion and the entropy of vibrations are left out."], "caution": "The crystal's structure or ground state is in some doubt; see the notes after the results.", "structure": {"cell": {"a": 3.533}, "sites": [["Ni", "3c", 0, 0.5, 0.5], ["Ge", "1a", 0, 0, 0]], "relaxed_in": "r²SCAN", "starting_structure": "a calculated one from the Materials Project"}, "values": {"replaces": "Ge", "heat_of_solution_from_its_element_eV": -0.6, "chemical_potential_of_the_replaced_atom_for_that_heat_from_its_element_eV": -0.98, "heat_of_solution_at_saturation_eV": 0.16, "change_of_volume_Å3_per_solute_atom": 0.4}, "ground_state": {"method": "r²SCAN", "program": "dft", "energy_above_hull_meV_per_atom": 0, "magnetic_order": "none"}, "notes_on_the_results": {"notes": ["Its heat of solution on Ge is −0.60 eV, counted from black As (space group Cmce, not its usual form), so dissolving it gives off heat. That is for the growth of the host that favours the solute most, with a chemical potential, counted from the element at 0 K, of −0.98 eV for Ge, in equilibrium with elemental Ni. It would be 1.39 eV on Ni, in the growth that favours each. So those differences aren't site preferences. In a growth in which the host is poorest in Ge, the As prefers the site of Ge to that of Ni by 2.18 eV. In a growth in which the host is poorest in Ni, the As prefers the site of Ge to that of Ni by 1.41 eV. At saturation the heat on Ge is 0.16 eV, with chemical potentials, counted from the elements at 0 K, of −0.76 eV for As and −0.98 eV for Ge, in equilibrium with elemental Ni and solid Ni₁₂As₅ (structure by analogy). That heat depends on how stable solid Ni₁₂As₅ really is, for which only a predicted structure was used. The higher that is, the less dissolves.", "Relaxing moves the nearest atoms: 12 Ni by under 0.01 Å on average. By the cell's stress and the host's bulk modulus, each atom of As would swell the crystal by 0.4 Å³, or 4% of a mean atom's volume. No moment was put on the solute.", "The remaining notes are on the crystal's structure and ground state.", "Learned potentials relaxed some other structures of this formula and put them higher, and DFT didn't calculate them, so one may still be lower."]}, "run_times": {"this_property": ["Choice of a supercell: 2 s on 16 vCPUs (AMD EPYC).", "r²SCAN single point, 3 runs (4 atoms, 3,456 k-points): 6 to 10 s each on 4 vCPUs (AMD EPYC), summing to 23 s.", "r²SCAN single point, 4 runs (64 atoms): from 51 s (3×3×3 k-mesh, spin-polarised) to 1.8 min (6×6×6 k-mesh) on 16 vCPUs (AMD EPYC), summing to 4.4 min.", "r²SCAN relaxation in a fixed cell, 4 runs (64 atoms, 3×3×3 k-mesh): from 21 s (4 steps) to 32 s (5 steps) on 16 vCPUs, summing to 1.8 min.", "Together these used 1.7 vCPU-hours.", "Its runs, timed or not, include those on the perfect crystal, but not any shared ones behind its elements' energies and its competing phases."]}}